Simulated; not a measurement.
{"subject": "A step of wet etching: the Ga–As bond of Ga(OH)₂(H₂O)–AsH₂, attacked in water by HBr, with 3 further water molecules", "context": "The cluster is a free molecule that stands for one site of GaAs, with no lattice to hold it. A metal starts with at most four neighbours here, fewer than it has in many solids, and so may react far more easily than its film. Its levels include its uptake of water, which is taken to be fast, so they aren't like for like with a nonmetal's. It can take up only the case's own few waters, which it shares with any second metal, so it may still have too few. The etchant is met in hydrobromic acid. Clusters and etchants are crossed systematically, so this needn't be a workable etch, and one step's rate isn't a film's etch rate.", "cluster_smiles": "[OH][Ga:1]([OH])(<-[OH2])[AsH2:2]", "etchant_smiles": "[BrH:3]", "numbered_atoms": "1 is the centre, 2 leaves it, and 3 or an atom like it attacks. Protons on N, O, S and halogens are free to move, so the names are of the starting forms.", "total_charge": 0, "method": {"search": "A learned potential (OrbMol-v2), with a correction for the solvent that we fitted to DFT, searched at random for the complexes, intermediates and saddles, with protons passing directly or by way of the other molecules. It kept only paths on which the named etchant breaks the named bond, though a water may bind the centre too, and which leave the cluster's other bonds whole. So an attack by another of the molecules, on another bond or on a capping group may be faster. Most of that search ran on a quicker network that we taught to copy the potential, which then refined the lowest. A second search tried more of the waters on each metal, and other ways of sharing them and their protons, at the minima and saddles of the likelier paths, and a third did so again at those that then seemed to decide the barrier. DFT converged those that seemed clearly lower, and ωB97M-V chose among them. B3LYP-D4 binds each of a metal's ligands about 10 kJ/mol more weakly than ωB97M-V. That, and its liking for H₃O⁺, were then allowed for in choosing those forms, the paths and the side wells. All structures are closed shells, so no path by way of radicals, or of the solid's own electrons and holes, was searched.", "structures_and_vibrations": "B3LYP-D4 in PySCF, in a C-PCM continuum of water with SMD's radii (but at least 2 Å for metals), then converged the lowest candidates, followed each saddle downhill to both its ends by relaxations in short steps, and gave the vibrations, by differences of its forces. Its basis is def2-SVP on H to F, and def2-TZVP on heavier atoms without the main groups' f functions, with diffuse functions on N, chalcogens and halogens. Every structure, vibration and energy here is from DFT or beyond. ", "energies": "Final energies are single points by PySCF, in the def2-TZVPD basis with density fitting, in SMD's continuum of water at 25 °C, with SMD18's radii for Br and I and at least 2 Å for each metal. Elements past Kr have def2's scalar-relativistic core potentials, and there is no other relativity, no spin–orbit coupling and no counterpoise correction. The second continuum is C-PCM, with 1.2 times the van der Waals radii (1.32 Å for H, and at least 2.4 Å for metals) and no surface tensions. The values in a vacuum are on the same structures. There most ions with two or more negative charges don't bind their last electrons, which only the basis holds in. CCSD(T) is a composite estimate of its basis limit in a vacuum, with ωB97M-V's solvation energy added: Hartree–Fock in quadruple zeta, MP2's correlation extrapolated from triple and quadruple zeta (both by PySCF), and Psi4's DLPNO-CCSD(T) less its local MP2 in triple zeta, with its normal cut-offs, but for a tight one on pairs and looser ones on triples. The bases are jun-cc-pV(n+d)Z for H, B to F and Al to Cl, cc-pwCVnZ for the d block, and aug-cc-pwCVnZ less its highest diffuse shell for the heavier p block, with core potentials from Cu on. The d block's outer cores and the heavier p block's d shells are correlated, and other cores are frozen. On 14 small reactions of ours, the local approximation was 0.014 eV (0.6% of their mean size) from canonical CCSD(T) on average, and at most 0.04 eV (3%), and bound every complex a little too weakly. ωB97M-V was repeated in def2-QZVPPD, as a check of the basis. Psi4 repeated ωB97M-V as a second code, with PCMSolver's IEF-PCM on the same spheres, in the median of five tilings. It began from PySCF's orbitals in a small basis, and took from PySCF SMD's surface tensions and any core potentials' integrals.", "charges_and_bond_orders": "Charges, Wiberg's bond orders (both in intrinsic atomic orbitals) and frontier levels are ωB97M-V's in SMD. Atoms are numbered by their lines in that point's own structure, and angles are in degrees.", "free_energies": "A free energy adds to each method's energy the zero-point and thermal terms of a rigid rotor and harmonic oscillator, with Grimme's free-rotor entropy for soft modes, at 1 mol/L. Each state is the lowest arrangement that was found for it, with no symmetry number or entropy of conformers, so values are for one bond. Changes of conformer and of hydrogen bonds, the moves of protons away from an intermediate's centre or within the reactants' and products' complexes, and a metal's uptake of water are all taken to be fast.", "barriers_and_rates": "The barrier is the largest rise in free energy along the path, from the separate reactants, their complex, or any intermediate that is reached before that rise's top. B3LYP-D4, with estimated thermal terms, judges which minima off the path are so reached. But where such a minimum seemed deep enough to raise the barrier, and its way in lay within about 30 kJ/mol of that top, ωB97M-V at 25 °C settles it for all methods. Every method's barrier is along the path that is lowest by ωB97M-V, which needn't be its own lowest. Rates are Eyring's, with no tunnelling or recrossing. The continuum is that of pure water at 25 °C at every temperature, which is a rough stand-in for a hot or concentrated bath, and its own entropy is counted in the energy. Bringing molecules together costs a gas's entropy here, so a barrier from the separate reactants probably grows too fast with temperature, by roughly 15 kJ/mol in 100 K, and these rates give no reliable activation energy."}, "known_errors": "These calculations missed their check against measurements, in every method. On 31 measured rates of molecules in water, ωB97M-V's barriers are 13 kJ/mol (17%) off on average, which is over a hundredfold in rate. It orders 49 of 53 clearly different pairs of molecules' rates rightly, but its differences are about as far off as the measured ones are large. Against 19 etch rates of Si, Ge and their compounds, each taken as one site's barrier, it's 27 kJ/mol (30%) off, and orders only 16 of 21 clear pairs rightly, so it doesn't predict selectivities. Its 22 activation energies are 30 kJ/mol (51%) too low on average. No molecule tested an oxidation, fluoride's attack on Si, or any bond of Si or Ge but Si–O, and nothing tested HfO₂, ZrO₂, a low-k film or any III–V compound but AlN. For metals, ωB97M-V's barriers are 15 kJ/mol (29%) too low on average for eight exchanges on dissolved Al and Ga. Against nine etch rates of metals' oxides they are 44 (54%) too low, and order only 8 of 14 clear pairs rightly. In our own tests, three new searches in place of the one, with an earlier and less thorough way of following them up, moved 102 barriers by 4 kJ/mol (6%) on average, 13 of them by over 10, and by at most 26. Converging and vibrating the structures again in a triple-zeta basis on every atom moved 21 smaller cases' barriers by 1.2 kJ/mol (1.4%) on average, and by at most 4. The forces leave out the grid's response. Adding it, on a finer grid, moved 34 structures' free energies by 0.3 kJ/mol on average (0.4% of a typical barrier), and by at most 3.", "separate_reactants": {"about": "The zero of every level is the cluster alone at 1 mol/L, and the etchant together with its waters at 1 mol/L, each in the continuum. That leaves out the coming together of Br⁻ and H₃O⁺ from a dilute bath, whose free energy is +25 kJ/mol by ωB97M-V at 1 mol/L, from three waters round each. Its metal has taken up no more water there, so the other levels include any that it then binds.", "cluster": {"centre": "Ga2", "centre's_charge": 1.08, "centre's_neighbours": [{"atoms": "Ga2–As5", "group": "AsH₂, which leaves", "length_ang": 2.428, "bond_order": 0.95, "charge": -0.14}, {"atoms": "Ga2–O1", "group": "OH", "length_ang": 1.856, "bond_order": 0.68, "charge": -0.94, "hydrogen_bonds_accepted": 0, "angle_from_the_leaving_atom": 122}, {"atoms": "Ga2–O3", "group": "OH₂", "length_ang": 2.097, "bond_order": 0.33, "charge": -0.68, "hydrogen_bonds_accepted": 0, "angle_from_the_leaving_atom": 106}, {"atoms": "Ga2–O4", "group": "OH", "length_ang": 1.854, "bond_order": 0.68, "charge": -0.94, "hydrogen_bonds_accepted": 0, "angle_from_the_leaving_atom": 123}], "highest_filled_eV": -8.891, "lowest_empty_eV": 0.555}, "etchant_with_its_waters": {"molecules": "Br⁻ + H₃O⁺ + 2 H₂O", "highest_filled_eV": -9.061}}, "mechanism": "binding first: the metal takes a new group, beside its waters or in place of one, and the bond breaks afterwards", "lowest_path_found": [{"point": "the reactants' complex", "molecules": "AsGaH₇O₃⁺ + Br⁻ + 3 H₂O", "free_energy_at_25_C_kJ_per_mol": {"ωB97M-V": -28.2, "PBE0-D3(BJ)": -29.4, "r²SCAN-D4": -27.9, "LC-ωPBE-D3(BJ)": -23.1, "CCSD(T)": -25.7, "ωB97M-V in C-PCM": -34.4}, "energy_without_thermal_terms_by_ωB97M-V_kJ_per_mol": -99.2, "centre": "Ga2", "centre's_charge": 1.07, "centre's_neighbours": [{"atoms": "Ga2–As5", "group": "AsH₂, which leaves", "length_ang": 2.41, "bond_order": 1.02, "charge": -0.07}, {"atoms": "Ga2–O1", "group": "OH₂", "length_ang": 2.016, "bond_order": 0.41, "charge": -0.69, "hydrogen_bonds_accepted": 0, "angle_from_the_leaving_atom": 111}, {"atoms": "Ga2–O3", "group": "OH", "length_ang": 1.856, "bond_order": 0.68, "charge": -0.89, "hydrogen_bonds_accepted": 1, "angle_from_the_leaving_atom": 128}, {"atoms": "Ga2–O8", "group": "OH₂", "length_ang": 1.962, "bond_order": 0.45, "charge": -0.72, "hydrogen_bonds_accepted": 0, "angle_from_the_leaving_atom": 118}]}, {"point": "saddle 1", "what": "Between the two ends of its descents, Ga2–Br6 forms.", "unstable_mode_per_cm": "45i", "that_mode_mostly_changes": ["Ga2–Br6"], "free_energy_at_25_C_kJ_per_mol": {"ωB97M-V": -14.2, "PBE0-D3(BJ)": -13.7, "r²SCAN-D4": -12.1, "LC-ωPBE-D3(BJ)": -9.4, "CCSD(T)": -8.5, "ωB97M-V in C-PCM": -29.1}, "energy_without_thermal_terms_by_ωB97M-V_kJ_per_mol": -83.8, "centre": "Ga2", "centre's_charge": 0.97, "centre's_neighbours": [{"atoms": "Ga2–As5", "group": "AsH₂, which leaves", "length_ang": 2.422, "bond_order": 0.99, "charge": -0.09}, {"atoms": "Ga2–O1", "group": "OH", "length_ang": 1.861, "bond_order": 0.65, "charge": -0.88, "hydrogen_bonds_accepted": 1, "angle_from_the_leaving_atom": 129}, {"atoms": "Ga2–O3", "group": "OH₂", "length_ang": 2.004, "bond_order": 0.41, "charge": -0.7, "hydrogen_bonds_accepted": 0, "angle_from_the_leaving_atom": 118}, {"atoms": "Ga2–O4", "group": "OH₂", "length_ang": 2.029, "bond_order": 0.4, "charge": -0.7, "hydrogen_bonds_accepted": 0, "angle_from_the_leaving_atom": 104}, {"atoms": "Ga2–Br6", "group": "Br", "length_ang": 3.054, "bond_order": 0.3, "charge": -0.73, "hydrogen_bonds_accepted": 1, "angle_from_the_leaving_atom": 89}]}, {"point": "intermediate 1", "what": "an intermediate with the bond whole, and a new group other than water on the metal", "molecules": "AsGaH₅O₂Br + 4 H₂O", "free_energy_at_25_C_kJ_per_mol": {"ωB97M-V": -44.6, "PBE0-D3(BJ)": -51.4, "r²SCAN-D4": -46.5, "LC-ωPBE-D3(BJ)": -46.8, "CCSD(T)": -46.3, "ωB97M-V in C-PCM": -57.3}, "energy_without_thermal_terms_by_ωB97M-V_kJ_per_mol": -108.1, "centre": "Ga2", "centre's_charge": 0.85, "centre's_neighbours": [{"atoms": "Ga2–As5", "group": "AsH₂, which leaves", "length_ang": 2.428, "bond_order": 0.97, "charge": -0.1}, {"atoms": "Ga2–O3", "group": "OH", "length_ang": 1.888, "bond_order": 0.58, "charge": -0.84, "hydrogen_bonds_accepted": 2, "angle_from_the_leaving_atom": 121}, {"atoms": "Ga2–O4", "group": "OH₂", "length_ang": 1.968, "bond_order": 0.46, "charge": -0.72, "hydrogen_bonds_accepted": 0, "angle_from_the_leaving_atom": 109}, {"atoms": "Ga2–Br6", "group": "Br", "length_ang": 2.409, "bond_order": 0.84, "charge": -0.41, "hydrogen_bonds_accepted": 0, "angle_from_the_leaving_atom": 117}]}, {"point": "saddle 2", "what": "Between the two ends of its descents, H12 moves from O1 to As5.", "unstable_mode_per_cm": "999i", "that_mode_mostly_changes": ["O1–H12", "As5–H12"], "free_energy_at_25_C_kJ_per_mol": {"ωB97M-V": 34.0, "PBE0-D3(BJ)": 17.5, "r²SCAN-D4": 18.8, "LC-ωPBE-D3(BJ)": 18.5, "CCSD(T)": 38.5, "ωB97M-V in C-PCM": 33.4}, "energy_without_thermal_terms_by_ωB97M-V_kJ_per_mol": -23.4, "centre": "Ga2", "centre's_charge": 0.93, "centre's_neighbours": [{"atoms": "Ga2–As5", "group": "AsH₃, which leaves", "length_ang": 2.441, "bond_order": 0.8, "charge": 0.14}, {"atoms": "Ga2–O3", "group": "OH", "length_ang": 1.871, "bond_order": 0.63, "charge": -0.89, "hydrogen_bonds_accepted": 1, "angle_from_the_leaving_atom": 105}, {"atoms": "Ga2–O4", "group": "OH", "length_ang": 1.869, "bond_order": 0.62, "charge": -0.9, "hydrogen_bonds_accepted": 1, "angle_from_the_leaving_atom": 112}, {"atoms": "Ga2–Br6", "group": "Br", "length_ang": 2.407, "bond_order": 0.84, "charge": -0.41, "hydrogen_bonds_accepted": 0, "angle_from_the_leaving_atom": 114}], "other_changing_bonds": [{"atoms": "O1–H12", "length_ang": 1.354, "bond_order": 0.3}, {"atoms": "As5–H12", "length_ang": 1.691, "bond_order": 0.63}]}, {"point": "intermediate 2", "what": "an intermediate with the bond whole, and a new group other than water on the metal", "molecules": "AsGaH₇O₃Br + 3 H₂O", "free_energy_at_25_C_kJ_per_mol": {"ωB97M-V": -13.2, "PBE0-D3(BJ)": -8.8, "r²SCAN-D4": -12.8, "LC-ωPBE-D3(BJ)": -19.0, "CCSD(T)": -5.1, "ωB97M-V in C-PCM": -13.6}, "energy_without_thermal_terms_by_ωB97M-V_kJ_per_mol": -72.4, "centre": "Ga2", "centre's_charge": 1.01, "centre's_neighbours": [{"atoms": "Ga2–As5", "group": "AsH₃, which leaves", "length_ang": 2.793, "bond_order": 0.43, "charge": 0.29}, {"atoms": "Ga2–O1", "group": "OH", "length_ang": 1.862, "bond_order": 0.63, "charge": -0.88, "hydrogen_bonds_accepted": 1, "angle_from_the_leaving_atom": 84}, {"atoms": "Ga2–O3", "group": "OH", "length_ang": 1.862, "bond_order": 0.63, "charge": -0.89, "hydrogen_bonds_accepted": 1, "angle_from_the_leaving_atom": 90}, {"atoms": "Ga2–Br6", "group": "Br", "length_ang": 2.396, "bond_order": 0.83, "charge": -0.4, "hydrogen_bonds_accepted": 0, "angle_from_the_leaving_atom": 92}, {"atoms": "Ga2–O7", "group": "OH₂", "length_ang": 2.078, "bond_order": 0.35, "charge": -0.71, "hydrogen_bonds_accepted": 0, "angle_from_the_leaving_atom": 173}]}, {"point": "saddle 3", "what": "Between the two ends of its descents, Ga2–As5 breaks.", "unstable_mode_per_cm": "44i", "that_mode_mostly_changes": ["Ga2–As5"], "free_energy_at_25_C_kJ_per_mol": {"ωB97M-V": -12.7, "PBE0-D3(BJ)": -6.7, "r²SCAN-D4": -10.8, "LC-ωPBE-D3(BJ)": -16.1, "CCSD(T)": -6.5, "ωB97M-V in C-PCM": -14.1}, "energy_without_thermal_terms_by_ωB97M-V_kJ_per_mol": -73.6, "centre": "Ga2", "centre's_charge": 1.05, "centre's_neighbours": [{"atoms": "Ga2–As5", "group": "AsH₃, which leaves", "length_ang": 3.002, "bond_order": 0.31, "charge": 0.23}, {"atoms": "Ga2–O1", "group": "OH", "length_ang": 1.853, "bond_order": 0.64, "charge": -0.88, "hydrogen_bonds_accepted": 1, "angle_from_the_leaving_atom": 80}, {"atoms": "Ga2–O3", "group": "OH", "length_ang": 1.853, "bond_order": 0.65, "charge": -0.89, "hydrogen_bonds_accepted": 1, "angle_from_the_leaving_atom": 86}, {"atoms": "Ga2–Br6", "group": "Br", "length_ang": 2.378, "bond_order": 0.86, "charge": -0.38, "hydrogen_bonds_accepted": 0, "angle_from_the_leaving_atom": 90}, {"atoms": "Ga2–O7", "group": "OH₂", "length_ang": 2.034, "bond_order": 0.38, "charge": -0.7, "hydrogen_bonds_accepted": 0, "angle_from_the_leaving_atom": 172}], "other_imaginary_modes_counted_as_real_per_cm": ["77i"]}, {"point": "the products' complex", "molecules": "GaH₄O₃Br + AsH₃ + 3 H₂O", "free_energy_at_25_C_kJ_per_mol": {"ωB97M-V": -29.4, "PBE0-D3(BJ)": -26.9, "r²SCAN-D4": -29.7, "LC-ωPBE-D3(BJ)": -34.2, "CCSD(T)": -28.5, "ωB97M-V in C-PCM": -35.0}, "energy_without_thermal_terms_by_ωB97M-V_kJ_per_mol": -79.8, "centre": "Ga2", "centre's_charge": 1.17, "centre's_neighbours": [{"atoms": "Ga2–As5", "group": "AsH₃, which leaves", "length_ang": 4.105, "bond_order": 0, "charge": 0.13}, {"atoms": "Ga2–O1", "group": "OH", "length_ang": 1.841, "bond_order": 0.66, "charge": -0.88, "hydrogen_bonds_accepted": 1}, {"atoms": "Ga2–O3", "group": "OH", "length_ang": 1.842, "bond_order": 0.67, "charge": -0.88, "hydrogen_bonds_accepted": 1}, {"atoms": "Ga2–Br6", "group": "Br", "length_ang": 2.359, "bond_order": 0.89, "charge": -0.37, "hydrogen_bonds_accepted": 0}, {"atoms": "Ga2–O7", "group": "OH₂", "length_ang": 1.946, "bond_order": 0.45, "charge": -0.71, "hydrogen_bonds_accepted": 0}]}], "barrier": {"at_25_C_kJ_per_mol": {"ωB97M-V": 78.7, "PBE0-D3(BJ)": 68.9, "r²SCAN-D4": 65.3, "LC-ωPBE-D3(BJ)": 65.3, "CCSD(T)": 84.8, "ωB97M-V in C-PCM": 90.7}, "range_over_the_methods_kJ_per_mol": 25.4, "that_range_as_percent_of_ωB97M-V's_barrier": 32, "by_ωB97M-V_it_runs": "from intermediate 1 to saddle 2", "its_parts_by_ωB97M-V_kJ_per_mol": {"energy_in_a_vacuum": 114.1, "the_continuum": -29.4, "zero_point_energy": -11.3, "thermal_enthalpy": -3.4, "minus_T_times_entropy": 8.7}, "the_same_rise_by_the_structures'_B3LYP-D4_kJ_per_mol": 72.6, "the_same_rise_in_repeats_kJ_per_mol": {"ωB97M-V/def2-QZVPPD": 81.1, "ωB97M-V by Psi4": 78.8}}, "rates": [{"celsius": 25, "barrier_by_ωB97M-V_kJ_per_mol": 78.7, "log10_of_the_rate_per_second_with_1_mol_per_L_of_etchant_with_its_parts_together": {"ωB97M-V": -1.0, "PBE0-D3(BJ)": 0.7, "r²SCAN-D4": 1.4, "LC-ωPBE-D3(BJ)": 1.3, "CCSD(T)": -2.1, "ωB97M-V in C-PCM": -3.1}}, {"celsius": 80, "barrier_by_ωB97M-V_kJ_per_mol": 79.8, "log10_of_the_rate_per_second_with_1_mol_per_L_of_etchant_with_its_parts_together": {"ωB97M-V": 1.1, "PBE0-D3(BJ)": 2.5, "r²SCAN-D4": 3.0, "LC-ωPBE-D3(BJ)": 3.0, "CCSD(T)": 0.1, "ωB97M-V in C-PCM": -0.7}}], "net_reaction": {"about": "That bond's reaction with the neutral reagent, between separate molecules in the continuum with no explicit water, each at 1 mol/L but for water, which is pure. Against eight measured equilibria, ωB97M-V's net reactions are 28 kJ/mol (109%) too favourable for the four in which HF replaces a borate's OH, and 6 (47%) off on average for the rest.", "smiles": "Br + [OH][Ga]([OH])(<-[OH2])[AsH2] >> [AsH3] + [OH][Ga]([OH])(<-[OH2])[Br]", "free_energy_at_25_C_kJ_per_mol": {"ωB97M-V": -75.8, "PBE0-D3(BJ)": -71.7, "r²SCAN-D4": -75.6, "LC-ωPBE-D3(BJ)": -75.1, "CCSD(T)": -72.8, "ωB97M-V in C-PCM": -74.0}, "energy_without_thermal_terms_by_ωB97M-V_kJ_per_mol": -77.6}, "starts_in_the_search": 10266, "series": ["Ga(OH)₂(H₂O) bound to an element of group V, in which what changes is the group that leaves", "M(OH)₂(H₂O)–AsH₂, in which what changes is the element M", "Ga(OH)₂(H₂O)–AsH₂ with each etchant"], "structures_ang": {"the separate cluster": ["O 1.204 1.830 0.206", "Ga 0.105 0.478 -0.433", "O -0.895 -0.061 1.330", "O -1.271 1.436 -1.225", "As 0.986 -1.588 -1.354", "H 2.050 1.479 0.519", "H -0.441 -0.756 1.840", "H -1.039 0.674 1.952", "H -1.886 0.853 -1.692", "H 1.527 -2.030 0.004", "H -0.340 -2.316 -1.146"], "the reactants' complex": ["O -0.457 1.353 0.717", "Ga 0.917 -0.058 1.148", "O -0.109 -1.067 2.322", "O -1.883 -1.008 -1.161", "As 3.089 0.919 1.516", "Br -0.942 2.049 -2.415", "O 1.690 0.044 -2.552", "O 0.652 -1.158 -0.456", "O -2.514 -0.204 1.451", "H -0.530 1.615 -0.241", "H 0.148 -0.928 3.245", "H -2.299 -0.771 -0.303", "H -0.325 -1.199 -0.715", "H 3.222 1.260 0.034", "H 3.777 -0.433 1.342", "H -1.353 0.999 0.971", "H 0.956 0.691 -2.673", "H 1.689 -0.493 -3.360", "H -1.802 -0.154 -1.636", "H 1.117 -0.773 -1.263", "H -3.248 -0.035 2.059", "H -1.796 -0.650 1.971"], "saddle 1": ["O -1.685 1.036 -0.648", "Ga 0.142 1.152 -0.981", "O 1.100 0.686 0.716", "O 0.260 -0.746 -1.690", "As 1.320 2.472 -2.635", "Br -0.064 3.647 0.769", "O 0.594 -2.766 -0.077", "O -0.092 -1.217 2.045", "O -2.532 -0.809 1.097", "H -1.961 1.880 -0.256", "H 0.662 -0.035 1.280", "H 0.408 -1.529 -1.059", "H 0.931 -0.822 -2.388", "H 2.554 2.578 -1.746", "H 1.861 1.239 -3.361", "H 1.055 1.515 1.239", "H 0.434 -2.352 0.805", "H 1.517 -3.061 -0.060", "H -1.062 -1.088 1.835", "H -0.008 -1.297 3.007", "H -3.178 -0.373 1.672", "H -2.255 -0.111 0.436"], "intermediate 1": ["O 2.251 0.874 0.864", "Ga -0.267 -1.386 -0.748", "O 0.288 -0.984 1.011", "O -0.786 0.419 -1.336", "As 1.297 -2.313 -2.358", "Br -2.414 -2.465 -0.575", "O -2.419 1.654 0.290", "O 1.396 1.861 -1.508", "O -1.509 0.365 2.482", "H 1.540 0.189 0.984", "H 0.635 -1.773 1.456", "H 2.130 1.500 1.595", "H -1.434 0.908 -0.730", "H 2.468 -1.557 -1.733", "H 1.538 -3.548 -1.493", "H 0.024 1.012 -1.455", "H -2.190 1.206 1.149", "H -3.342 1.416 0.112", "H 1.804 1.554 -0.655", "H 1.980 1.526 -2.206", "H -0.850 -0.194 1.986", "H -2.138 -0.265 2.866"], "saddle 2": ["O 1.179 -2.060 -0.697", "Ga -0.190 2.122 -0.449", "O -1.406 1.322 -1.624", "O -0.910 1.897 1.261", "As 1.891 0.883 -0.757", "Br -0.018 4.476 -0.923", "O -1.376 -1.309 -1.166", "O 0.905 -2.185 1.980", "O -1.380 -0.770 1.614", "H 1.149 -2.197 0.293", "H -2.295 1.699 -1.548", "H 1.642 -0.790 -0.765", "H -0.350 2.289 1.949", "H 2.853 1.332 0.307", "H 2.577 1.405 -1.989", "H -1.435 -0.340 -1.412", "H 0.229 -1.893 -0.949", "H -2.022 -1.775 -1.718", "H 1.576 -1.638 2.415", "H 0.084 -1.621 1.953", "H -1.201 0.204 1.545", "H -1.503 -1.050 0.681"], "intermediate 2": ["O -0.682 -1.337 0.596", "Ga -1.335 0.281 -0.056", "O -0.255 1.668 -0.669", "O 1.847 -1.760 -0.247", "As -1.125 -0.982 -2.538", "Br -3.706 0.536 -0.286", "O -1.303 1.087 1.860", "O 1.167 1.096 2.734", "O 2.230 0.961 0.250", "H -0.699 -1.359 1.565", "H -0.237 1.707 -1.637", "H 0.902 -1.655 0.049", "H 1.787 -1.930 -1.199", "H 0.233 -1.418 -3.042", "H -1.603 -0.289 -3.794", "H -1.640 1.996 1.914", "H -1.852 -2.292 -2.739", "H -0.367 1.106 2.244", "H 1.372 0.288 3.229", "H 1.656 1.012 1.870", "H 1.382 1.283 -0.147", "H 2.226 -0.002 0.040"], "saddle 3": ["O -0.680 -1.355 0.663", "Ga -1.361 0.256 0.050", "O -0.310 1.560 -0.741", "O 1.845 -1.755 -0.225", "As -1.099 -1.223 -2.549", "Br -3.712 0.397 -0.273", "O -1.298 1.140 1.881", "O 1.160 1.046 2.715", "O 2.193 0.977 0.223", "H -0.706 -1.399 1.631", "H -0.317 1.488 -1.707", "H 0.908 -1.661 0.095", "H 1.760 -1.916 -1.177", "H 0.256 -1.741 -2.996", "H -1.498 -0.642 -3.893", "H -1.616 2.057 1.895", "H -1.837 -2.537 -2.720", "H -0.352 1.155 2.259", "H 1.471 1.837 3.182", "H 1.641 1.044 1.840", "H 1.341 1.265 -0.191", "H 2.212 0.008 0.038"], "the products' complex": ["O -1.016 1.397 0.054", "Ga -0.637 0.418 -1.458", "O 0.751 1.149 -2.424", "O 0.399 0.781 2.268", "As -2.583 -2.048 1.184", "Br -2.534 -0.151 -2.741", "O 0.038 -1.262 -0.743", "O 2.048 -0.739 0.712", "O 3.118 0.984 -1.115", "H -1.172 2.334 -0.137", "H 0.832 0.767 -3.311", "H 0.764 1.592 2.653", "H -0.136 1.081 1.485", "H -3.444 -0.807 1.353", "H -2.643 -2.435 2.654", "H 0.884 -1.109 -0.150", "H -3.746 -2.942 0.781", "H -0.632 -1.701 -0.165", "H 1.575 -0.173 1.374", "H 2.531 -0.098 0.129", "H 2.271 1.096 -1.624", "H 3.332 1.868 -0.781"]}, "run_times": ["search by a learned potential (OrbMol-v2) plus a model of solvation, 7 runs (11 to 22 atoms): 94 to 1,222 s each on 16 vCPUs (AMD EPYC).", "convergence of saddles, with the descents to their ends, by B3LYP-D4 in C-PCM water, in PySCF, 4 runs (22 atoms): 255 to 685 s each on 8 vCPUs (AMD EPYC).", "relaxation of the lowest candidates by B3LYP-D4 in C-PCM water, in PySCF, 5 runs (22 atoms): 301 to 616 s each on 8 vCPUs (AMD EPYC, Intel Xeon).", "vibrations by B3LYP-D4 in C-PCM water, in PySCF, 8 runs (22 atoms): 549 to 1,035 s each on 16 vCPUs (AMD EPYC, Intel Xeon).", "def2-TZVPD single points in PySCF, in four functionals in SMD water, and in ωB97M-V also in C-PCM and a vacuum, 13 runs (2 to 22 atoms): 16 to 952 s each on 4 vCPUs (AMD EPYC, Intel Xeon).", "relaxation of the lowest candidates by B3LYP-D4 in C-PCM water, in PySCF, 5 runs (2 to 11 atoms): 16 to 180 s each on 4 vCPUs (AMD EPYC).", "vibrations by B3LYP-D4 in C-PCM water, in PySCF, 5 runs (2 to 11 atoms): 7 to 272 s each on 4 vCPUs (AMD EPYC, Intel Xeon).", "search by a learned potential (OrbMol-v2) plus a model of solvation, 3 runs (2 to 9 atoms): 15 to 193 s each on 4 vCPUs (AMD EPYC).", "ωB97M-V/def2-QZVPPD single point in SMD water, in PySCF, 7 runs (22 atoms): 172 to 230 s each on 16 vCPUs (AMD EPYC, Intel Xeon).", "ωB97M-V/def2-QZVPPD single point in SMD water, in PySCF, 2 runs (11 atoms): 58 to 129 s each on 4 vCPUs (AMD EPYC, Intel Xeon)."]}